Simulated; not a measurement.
{"formula": "ZrVFe", "space_group": "Imma", "property": "Bader charges", "method": {"name": "r²SCAN, with Bader's analysis of the density", "program": "our DFT code", "known_error": "In our tests on over 100 crystals, our DFT code's and VASP's mean charges of an element differed by 0.01 e in the median, and by about 0.3 e at most, in perchlorates, where our DFT code's match a calculation with all the electrons."}, "notes": ["A Bader charge is not an oxidation state: in a salt it's usually smaller, and in an alloy it also counts how the atoms share the space.", "Our own script averages the atoms' charges, and gives any maximum of the density on a bond between two like atoms of a non-metal or metalloid to those atoms.", "Electrons between the atoms, as in an electride, count as an atom's unless the density has a maximum there.", "The remaining notes are on the crystal's structure and ground state.", "r²SCAN can give a metal moments that are too large, or that the real one lacks, and can choose the wrong order."], "caution": "The crystal's structure or ground state is in some doubt; see the notes after the results.", "values": {"mean_charges_e": {"Zr": 1.2, "V": 0.02, "Fe": -1.23}, "mean_basin_volumes_Å3": {"Zr": 15.2, "V": 14.5, "Fe": 17.7}}, "structure": {"cell": {"a": 5.201, "b": 5.107, "c": 7.137}, "sites": [["Zr", "4e", 0, 0.25, 0.6272], ["V", "4c", 0.25, 0.25, 0.25], ["Fe", "4a", 0, 0, 0]], "relaxed_in": "r²SCAN", "starting_structure": "a calculated one from the Alexandria database"}, "ground_state": {"method": "r²SCAN", "program": "our DFT code", "energy_above_hull_meV_per_atom": 0, "magnetic_order": "ferrimagnetic", "kind_of_order_is_decided_in_this_method": false}, "notes_on_the_results": {"notes": ["The remaining notes are on the crystal's structure and ground state.", "The magnetic order is undecided, since the lowest states are too close to rank with confidence."]}, "run_times": {"this_property": ["Our DFT code, r²SCAN single point with Bader charges (6 atoms, 10×10×10 k-mesh, spin-polarised): 80 s on 4 vCPUs (AMD EPYC)."]}}